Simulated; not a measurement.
{"formula": "Cs2HfBrCl5", "space_group": "I4mm", "property": "refractive index and optical absorption", "method": {"name": "r²SCAN+rVV10 by independent particles, moved to HSE06's gap, without excitons, local fields, phonons or spin–orbit coupling", "program": "dft", "known_error": "In our tests on 54 crystals with direct gaps over 1.2 eV, it missed the refractive index measured below the gap by 3% on average, while Abbe numbers were about a quarter too high, and absorption near the edge was often only half the measured."}, "notes": ["The onsets rest on HSE06's gap, which is too narrow in such halides, and leave out excitons, which lower a real edge and so take back part of that error. In our tests on five, that gap lay from 1.5 eV under the measured edge of absorption to 0.3 above it.", "The remaining notes are on the crystal's structure and ground state.", "The gap of a halide in r²SCAN+rVV10 is typically 25 to 35% too narrow, by our tests.", "With spin–orbit coupling a gap in r²SCAN+rVV10 is usually too narrow, so it needn't be nearer the real one than the gap without."], "caution": "Some of these results are doubtful; see the notes after them.", "values": {"refractive_index_at_long_wavelengths": 1.78, "electronic_permittivity": 3.18, "refractive_index_at_589_nm": 1.82, "refractive_index_at_589_nm_by_polarisation": {"across c": 1.81, "along c": 1.83}, "birefringence_at_long_wavelengths": 0.017, "birefringence_at_589_nm": 0.02, "abbe_number": 33, "onset_of_direct_absorption_at_1_per_μm_eV": 4.99, "onset_above_band_gap_eV": 0.01, "onset_of_direct_absorption_at_10_per_μm_eV": 5.33, "direct_absorption_at_589_nm_per_μm": 0, "efficiency_of_an_ideal_solar_cell_0.5_μm_thick_by_direct_absorption_percent": 0.0}, "structure": {"cell": {"a": 7.37, "c": 10.311}, "sites": [["Cs", "4b", 0, 0.5, 0], ["Hf", "2a", 0, 0, 0.2485], ["Br", "2a", 0, 0, 0.503], ["Cl", "2a", 0, 0, 0.0112], ["Cl", "8c", 0.2354, 0.2354, 0.2506]], "relaxed_in": "r²SCAN+rVV10", "starting_structure": "a calculated one from the Alexandria database"}, "ground_state": {"method": "r²SCAN+rVV10", "program": "dft", "energy_above_hull_meV_per_atom": 2, "magnetic_order": "none"}, "notes_on_the_results": {"notes": ["Every transition is moved up by 0.85 eV, which makes the least direct gap 4.99 eV, as in HSE06. That is also its band gap, to within 0.02 eV.", "The transition across r²SCAN+rVV10's least direct gap, at Γ, is weak: its Kane energy 2|p|²/m is 0.40 eV, as a mean over polarisations (0.00 across c and 1.2 along c). Several states lie at each end, and the Kane energy is summed over those at one end. The first transition at that point whose mean Kane energy is 1 eV or more lies 0.33 eV higher.", "Some polarisation reaches 1 per μm at 4.99 eV, and at 5.15 eV all of them do, a spread of 0.17 eV. By axis, it is first reached at 5.15 eV across c and 4.99 eV along c.", "Up to 12 eV, the mean ε₂, smoothed by 0.1 eV, has peaks of 4.2 at 6.2 eV, 4.5 at 9.4 eV and 3.4 at 11.2 eV.", "Spin–orbit coupling, which is left out, narrows the least direct gap by 0.19 eV, and may move the onsets by as much."]}, "run_times": {"this_property": ["HSE06 single point with band energies (9 atoms, 3×3×3 k-mesh, bands at 6 k-points): 38 s on 16 vCPUs (Intel Xeon).", "r²SCAN+rVV10 single point with independent-particle optics (9 atoms, 75 k-points, 98 bands, k·p interpolation between the k-points): 74 s on 4 vCPUs (Intel Xeon).", "r²SCAN+rVV10 single point with independent-particle optics (9 atoms, 75 k-points, 1 k-point for the optics, 29 empty bands): 28 s on 4 vCPUs (Intel Xeon).", "Together these used 17 vCPU-minutes."]}}